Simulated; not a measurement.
{"material": "amorphous Al₄₁Si₂₆Ca₂₄B₉ oxide", "family": "silicate glasses and oxynitrides", "design": {"base": "Al", "second": "B", "second_percent": 9, "third": "Si", "third_percent": 26, "fourth": "Ca", "fourth_percent": 24, "nitrogen": 0}, "nominal_atomic_percent": {"Al": 16.33, "B": 3.59, "Ca": 9.56, "O": 60.16, "Si": 10.36}, "method": "One cell of this glass, which learned potentials quenched from the melt and DFT then relaxed. One cell's values scatter about the glass's. Springs kept the hot anions from pairing. So fast a quench leaves more disorder than a real glass has, and the composition may really crystallise or unmix. VASP then calculated the cells in r²SCAN+rVV10 at one k-point, without spin. A cell counts as relaxed if no force is over 0.15 eV/Å. A learned potential proposes how the ions follow a strain or a field, and directions in which it slides are pinned. That can leave one cell's modulus a fifth too high. The moduli are Voigt's averages, an upper bound. Neighbours are counted within 1.32 times the cation's usual distance to its three nearest anions, and their means are over the cations. The mean bond length averages each kind of bond's median. The formation energy is from the elements' crystals and molecules, whose runs had their own cutoff and k-meshes, with no correction. The electrons' responses are plain r²SCAN's. The spectrum is of independent electrons on a finer mesh, with the empty bands raised by HSE06's shift. Tauc's line is fitted where α is 30,000 to 200,000 per cm, and no gap is given where it ends well below the cells' lowest transitions. The index is at 633 nm, from ε∞ in a finite field, with that spectrum's dispersion.", "check_against_measurements": {"summary": "Against measurements on dense films and bulk glasses of oxides and oxynitrides, this method's mean error, and its root-mean-square error in a change, were: density 1% low and 5% (45 cases); Young's modulus 18% low and 21% (29 cases); index 1% high and 3% (34 cases); dielectric constant κ 3% low and 37% (76 cases); Tauc gap 13% low and 23% (31 cases, and 1 with no value). Over amorphous materials of all sorts, they were 1% high and 2% for 50 bond lengths, and 1% high and 13% for 53 coordination numbers. No formation energy or thermal conductivity was compared.", "properties": {"density": {"bar": "met", "least_change_taken_as_resolved": "12%"}, "Young's modulus": {"bar": "missed, with an error in a change of 21% (23% among films), against a bar of 11% and 64% for predicting no change", "least_change_taken_as_resolved": "26%"}, "refractive index": {"bar": "missed, with an error in a change of 4.1% among films, against a bar of 3.5% and 19% for predicting no change", "least_change_taken_as_resolved": "7%"}, "dielectric constant κ": {"bar": "missed, with an error in a change of 37% (45% among films), against a bar of 15% and 90% for predicting no change", "least_change_taken_as_resolved": "57%"}, "Tauc gap": {"bar": "missed, with an error in a change of 23%, against a bar of 9% and 39% for predicting no change", "least_change_taken_as_resolved": "26%"}, "mean bond length": {"bar": "missed, with an error in a change of 2.7% among films, against a bar of 2% and 22% for predicting no change", "least_change_taken_as_resolved": "4%"}, "mean coordination number": {"bar": "missed, with an error in a change of 13% (15% among films), against a bar of 10% and 69% for predicting no change", "least_change_taken_as_resolved": "17%"}}}, "atoms_in_the_cell": {"Al": 16, "B": 4, "Ca": 10, "O": 60, "Si": 10}, "density_g_per_cm3": 2.662, "youngs_modulus_gpa": 76.634, "mean_coordination": 4.45, "mean_bond_length_angstrom": 1.922, "formation_energy_ev_per_atom": -3.154, "static_dielectric_constant": 7.491, "refractive_index": 1.599, "tauc_gap_ev": 6.069, "bulk_modulus_gpa": 57.478, "shear_modulus_gpa": 29.987, "electronic_dielectric_constant": 2.518, "hse06_gap_between_levels_at_gamma_ev": 5.429, "failures": [], "structure_from_the_learned_potential": {"cubic_cell_side_angstrom": 10.983, "positions_angstrom": {"Al": [[9.892, 7.38, 10.5], [4.007, 7.835, 1.974], [7.009, 1.511, 1.906], [1.795, 7.494, 10.909], [0.016, 2.395, 7.876], [2.95, 7.366, 6.164], [6.222, 9.867, 0.637], [8.572, 1.425, 9.417], [4.23, 0.692, 5.94], [9.972, 0.139, 5.852], [1.106, 9.132, 2.4], [0.464, 4.576, 10.642], [5.479, 1.36, 10.177], [7.236, 7.602, 4.431], [7.032, 10.366, 6.247], [9.328, 4.37, 9.014]], "B": [[0.716, 8.836, 5.297], [9.168, 8.082, 2.136], [10.428, 1.78, 3.631], [3.535, 6.886, 8.858]], "Ca": [[9.788, 7.603, 7.079], [6.616, 6.956, 10.867], [2.071, 0.487, 4.081], [10.027, 10.592, 0.756], [2.995, 4.078, 6.194], [7.166, 4.367, 3.233], [2.221, 4.403, 2.059], [1.545, 10.624, 7.941], [6.936, 2.511, 6.907], [2.994, 0.948, 0.91]], "O": [[7.728, 9.372, 7.491], [4.699, 6.163, 9.208], [4.016, 8.738, 6.155], [9.522, 1.736, 10.905], [4.216, 2.318, 5.245], [10.192, 3.047, 4.074], [6.039, 2.052, 3.264], [10.053, 5.712, 10.114], [8.018, 3.936, 10.142], [1.522, 1.768, 8.729], [3.117, 3.983, 8.657], [5.456, 3.868, 9.849], [9.01, 10.652, 9.519], [10.155, 5.276, 5.358], [0.335, 8.377, 10.535], [2.592, 0.412, 6.315], [10.714, 0.703, 7.298], [6.865, 9.194, 10.101], [1.516, 4.342, 4.261], [6.079, 6.385, 3.934], [8.28, 0.431, 5.693], [8.145, 6.809, 5.694], [10.36, 1.506, 2.284], [10.378, 8.754, 2.223], [5.733, 0.435, 6.716], [10.526, 9.403, 5.764], [1.367, 9.18, 4.148], [7.461, 10.86, 1.483], [3.34, 2.21, 2.736], [8.349, 7.939, 3.182], [2.01, 3.156, 10.978], [4.782, 4.237, 3.718], [3.813, 1.678, 9.764], [6.214, 2.357, 0.543], [3.034, 7.805, 9.708], [4.234, 8.298, 3.607], [2.972, 6.526, 7.676], [5.003, 0.054, 0.289], [8.783, 7.642, 0.877], [3.859, 6.11, 2.353], [1.57, 5.803, 0.261], [9.126, 2.59, 8.178], [1.396, 10.735, 1.831], [1.246, 7.892, 6.144], [3.579, 6.111, 5.094], [6.513, 5.019, 1.065], [10.829, 0.789, 4.45], [8.255, 2.806, 1.974], [8.863, 5.341, 7.615], [10.664, 3.903, 1.136], [4.352, 10.75, 4.407], [0.058, 3.791, 9.097], [6.847, 1.363, 9.119], [6.387, 9.103, 5.023], [5.433, 8.367, 1.152], [5.235, 4.2, 7.223], [8.952, 8.009, 9.157], [2.345, 8.202, 1.487], [0.61, 3.29, 6.427], [7.727, 4.106, 5.422]], "Si": [[4.581, 2.609, 3.689], [4.709, 9.23, 4.785], [8.083, 9.395, 9.06], [4.544, 5.873, 3.815], [2.571, 2.696, 9.529], [6.649, 3.864, 10.965], [8.623, 5.265, 6.013], [9.706, 2.639, 1.257], [0.16, 3.999, 5.036], [4.679, 4.587, 8.644]]}}, "structure_relaxed_by_dft": {"cubic_cell_side_angstrom": 10.97, "positions_angstrom": {"Al": [[9.872, 7.375, 10.474], [3.998, 7.808, 1.955], [6.981, 1.483, 1.911], [1.783, 7.502, 10.879], [0.027, 2.397, 7.867], [2.937, 7.351, 6.127], [6.2, 9.829, 0.62], [8.585, 1.406, 9.405], [4.199, 0.69, 5.947], [9.967, 0.142, 5.871], [1.114, 9.113, 2.393], [0.469, 4.575, 10.627], [5.484, 1.342, 10.174], [7.22, 7.591, 4.433], [7.017, 10.372, 6.227], [9.321, 4.356, 9.014]], "B": [[0.712, 8.822, 5.279], [9.158, 8.065, 2.14], [10.408, 1.788, 3.641], [3.519, 6.901, 8.821]], "Ca": [[9.802, 7.587, 7.061], [6.605, 6.926, 10.82], [2.06, 0.493, 4.071], [9.985, 10.554, 0.779], [2.985, 4.103, 6.204], [7.178, 4.335, 3.248], [2.194, 4.399, 2.05], [1.56, 10.62, 7.995], [6.944, 2.506, 6.918], [2.964, 0.95, 0.881]], "O": [[7.718, 9.379, 7.467], [4.693, 6.199, 9.184], [4.013, 8.713, 6.129], [9.537, 1.713, 10.89], [4.141, 2.31, 5.233], [10.161, 3.061, 4.071], [6.017, 2.024, 3.274], [10.033, 5.703, 10.115], [8.039, 3.9, 10.155], [1.551, 1.786, 8.702], [3.129, 4.017, 8.663], [5.475, 3.94, 9.873], [8.997, 10.62, 9.525], [10.134, 5.286, 5.36], [0.32, 8.386, 10.516], [2.568, 0.358, 6.317], [10.709, 0.692, 7.326], [6.835, 9.174, 10.065], [1.506, 4.35, 4.246], [6.076, 6.368, 3.931], [8.276, 0.45, 5.692], [8.119, 6.807, 5.707], [10.352, 1.505, 2.293], [10.382, 8.711, 2.241], [5.715, 0.449, 6.702], [10.518, 9.398, 5.764], [1.37, 9.181, 4.137], [7.438, 10.822, 1.471], [3.314, 2.205, 2.716], [8.338, 7.904, 3.184], [2.003, 3.164, 10.963], [4.793, 4.212, 3.709], [3.841, 1.716, 9.742], [6.193, 2.352, 0.55], [2.997, 7.828, 9.657], [4.235, 8.314, 3.568], [2.964, 6.51, 7.642], [4.984, 0.042, 0.291], [8.765, 7.681, 0.859], [3.855, 6.088, 2.343], [1.57, 5.811, 0.243], [9.129, 2.583, 8.172], [1.384, 10.716, 1.813], [1.225, 7.838, 6.098], [3.576, 6.093, 5.072], [6.577, 5.019, 1.097], [10.818, 0.81, 4.474], [8.237, 2.774, 1.962], [8.85, 5.331, 7.623], [10.655, 3.899, 1.135], [4.343, 10.752, 4.403], [0.069, 3.789, 9.088], [6.856, 1.356, 9.122], [6.379, 9.101, 5.009], [5.419, 8.323, 1.116], [5.247, 4.198, 7.224], [8.932, 7.984, 9.126], [2.34, 8.184, 1.472], [0.605, 3.298, 6.42], [7.715, 4.091, 5.434]], "Si": [[4.554, 2.591, 3.682], [4.703, 9.226, 4.765], [8.066, 9.376, 9.036], [4.547, 5.843, 3.803], [2.584, 2.719, 9.515], [6.67, 3.857, 0.009], [8.602, 5.264, 6.022], [9.696, 2.63, 1.252], [0.15, 4.01, 5.029], [4.696, 4.612, 8.645]]}}, "run_times": ["melt and quench on the learned potential PET-MAD-S 1.6 (with VASP's single points, to correct its pressure), 6 runs (98 to 103 atoms): 5,513 to 8,868 s each on 4 vCPUs (AMD EPYC).", "r²SCAN+rVV10 relaxation in VASP, 6 runs (98 to 103 atoms): 244 to 681 s each on 16 vCPUs (AMD EPYC, Intel Xeon).", "r²SCAN response to a field in VASP, 4 runs (98 to 103 atoms): 1,260 to 1,904 s each on 16 vCPUs (AMD EPYC).", "r²SCAN+rVV10 force constants in VASP, 4 runs (98 to 103 atoms): 522 to 1,172 s each on 16 vCPUs (AMD EPYC, Intel Xeon).", "r²SCAN+rVV10 elastic constants in VASP, 6 runs (98 to 103 atoms): 703 to 1,214 s each on 16 vCPUs (AMD EPYC, Intel Xeon).", "HSE06 levels in VASP, 4 runs (98 to 103 atoms): 114 to 200 s each on 16 vCPUs (AMD EPYC).", "r²SCAN optical spectrum in VASP, 4 runs (98 to 103 atoms): 439 to 670 s each on 16 vCPUs (AMD EPYC)."]}